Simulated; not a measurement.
{"formula": "V10Co", "space_group": "C2/m", "property": "magnetic ground state among collinear orders", "method": {"name": "r²SCAN", "program": "dft", "known_error": "On metals of V to Ni other than oxides and halides in our tests, it told rightly whether a magnet has a net moment or is an antiferromagnet in 82 of 96, made strong magnets' net moments 14% too large on average, and gave moments to 13 of 22 that have no magnetic order. Its competing phases and elements may have used any of our builds. Put on one zero, their energies agreed within 0.13 meV per atom in nine of ten, but about one magnetic run in fifty ended in another state."}, "notes": ["The moments are spins alone, and a site's is that within a sphere whose radius is about 0.4 of its atom's shortest bond.", "A label such as V1 counts that element's sites, in the structure's order.", "Moments that are too large can reverse the polarisation's sign, as they do in iron.", "r²SCAN puts the magnetic metals Cr, Fe and Co too low in energy beside many of their compounds, so one that has been made can seem unstable, most of all where that element is among its competing phases.", "In our tests r²SCAN made most magnetic metals' net moments too large, a few by over half. A weak moment can be several times too large, and even a large one may not be real."], "caution": "Some of these results are doubtful; see the notes after them.", "structure": {"cell": {"a": 12.032, "b": 4.232, "c": 6.393, "beta": 119.26}, "sites": [["V", "4i", 0.0917, 0, 0.4506], ["V", "4i", 0.1821, 0, 0.9109], ["V", "4i", 0.2755, 0, 0.3654], ["V", "4i", 0.3659, 0, 0.8201], ["V", "4i", 0.4528, 0, 0.2742], ["Co", "2a", 0, 0, 0]], "relaxed_in": "r²SCAN", "starting_structure": "a guess, made by putting other elements into another crystal's structure, and relaxing or resizing it with learned potentials"}, "values": {"magnetic_order": "ferrimagnetic", "kind_of_order_is_decided_in_this_method": true, "net_moment_μB_per_formula_unit": 1.23, "magnetisation_T": 0.1, "site_moments_μB": {"V1": 0.43, "V2": 0.21, "V4": 0.07, "V5": 0.07, "Co": -0.83}, "spin_polarisation_at_fermi_level_percent": -6, "list_of_orders": [{"order": "the ground state's order (spins opposed in all of the Co–V1 pairs at 2.53 Å and none of the V1–V1 pairs at 4.13 Å)", "energy_meV_per_magnetic_atom": 0}, {"order": "spins opposed in all of the Co–V1 pairs at 2.53 Å and all of the V1–V1 pairs at 4.13 Å (0.3 μB on V and 0.6 μB on Co)", "energy_meV_per_magnetic_atom": 5.2}, {"order": "no moments", "energy_meV_per_magnetic_atom": 7.3}]}, "ground_state": {"method": "r²SCAN", "program": "dft", "energy_above_hull_meV_per_atom": 8}, "notes_on_the_results": {"notes": ["By their coarse meshes of k-points, the list's energies can be several meV off.", "The polarisation is averaged over about 0.1 eV, and is negative since it favours the minority spin.", "Spins are opposed in all of the Co–V1 pairs at 2.53 Å and in none of the V1–V1 pairs at 2.58 Å. DFT often gives a metal weak moments that the real one lacks, so this one's may not be real.", "This is the lowest state found from 15 collinear starts. The list's distances and energies, per magnetic atom, are from rougher runs with fewer k-points, on the structure relaxed from parallel spins. Some spins of a parallel start turned over by themselves, so there is no relaxed parallel state to compare with. The atoms that count as magnetic here are 1/5 of the V and all of the Co."]}}